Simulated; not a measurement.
{"formula": "C17H10Br2F2N6", "space_group": "P2_1/m", "property": "band gap", "method": {"name": "HSE06, without phonons or spin–orbit coupling, but for the values that name the coupling", "program": "dft", "known_error": ""}, "notes": ["Coordinates of k are in the reciprocal axes of the conventional cell."], "values": {"band_gap_eV": 3.56, "gap_type": "indirect", "valence_top_at": "zone-boundary point k = (0.5, 0, −0.5)", "conduction_bottom_at": "zone-boundary point k = (0.5, 0, 0)", "least_direct_gap_eV": 3.6, "least_direct_gap_at": "zone-boundary point k = (0.5, 0, 0)", "band_gap_with_spin_orbit_eV": 3.56}, "structure": {"cell": {"a": 4.476, "b": 33.504, "c": 5.572, "beta": 97}, "sites": [["C", "2e", -0.0459, 0.25, 0.4382], ["C", "4f", 0.0051, 0.1037, 0.8228], ["C", "4f", 0.0814, 0.5738, 0.5751], ["C", "4f", 0.0595, 0.0739, 0.6609], ["C", "4f", 0.1989, 0.6337, 0.2514], ["C", "4f", 0.2852, 0.604, 0.6474], ["C", "4f", 0.3475, 0.6341, 0.4868], ["C", "4f", 0.3024, 0.1931, 0.5708], ["C", "4f", 0.4375, 0.1654, 0.4356], ["H", "4f", 0.0372, 0.5503, 0.6994], ["H", "4f", 0.1198, 0.1038, 1.0049], ["H", "4f", 0.2403, 0.6569, 0.1241], ["H", "4f", 0.3985, 0.604, 0.8305], ["H", "4f", 0.3107, 0.1983, 0.7625], ["N", "4f", 0.1208, 0.2141, 0.4037], ["N", "4f", 0.1443, 0.2011, 0.1763], ["N", "4f", 0.3328, 0.1717, 0.1973], ["Br", "4f", 0.3266, 0.0319, 0.769], ["F", "2e", 0.7048, 0.25, 0.2811], ["F", "2e", 0.8847, 0.25, 0.6649]], "relaxed_in": "r²SCAN+rVV10", "starting_structure": "a measured one from the Crystallography Open Database"}, "ground_state": {"method": "r²SCAN+rVV10", "program": "dft", "energy_above_hull_meV_per_atom": 369, "band_gap_eV": 2.76, "magnetic_order": "none"}, "notes_on_the_results": {"notes": ["Spin–orbit coupling doesn't change the gap in r²SCAN on this structure, and so is taken not to change HSE06's."]}, "run_times": {"this_property": ["HSE06 single point with band energies (74 atoms, 12 k-points, bands at 6 k-points): 57 s on 32 vCPUs (Intel Xeon).", "r²SCAN single point, 2 runs (74 atoms): 14 s (20 k-points) and 47 s (54 k-points) on 16 vCPUs (Intel Xeon).", "r²SCAN single point with band energies, 2 runs (74 atoms, 20 k-points): 41 s (bands at 61 k-points) and 43 s (bands at 20 k-points) on 16 vCPUs (Intel Xeon).", "r²SCAN+SOC single point with band energies (74 atoms, 20 k-points, with a search for the band edges over many further k-points): 59 s on 16 vCPUs (Intel Xeon).", "Together these used 85 vCPU-minutes.", "Of these, the runs added for a study of the band edges with spin–orbit coupling (methods run: r²SCAN, r²SCAN+SOC) used 54 vCPU-minutes.", "A calculation may also rest on runs that weren't added for it."]}}